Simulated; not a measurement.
{"formula": "YPdGa", "space_group": "P-62m", "property": "orbital make-up of the electronic states", "method": {"name": "r²SCAN, with Löwdin's projections of the states", "program": "our DFT code", "known_error": "In our tests on 61 crystals, our DFT code and VASP agreed within 0.05 eV on a centre and 1 point on a share nine times in ten, but another choice of orbitals often changes a share by 10 to 60% of itself, and typically moves a centre by 0.1 eV, or by 0.3 for an early metal's d and 0.7 for a metal's p."}, "notes": ["Our DFT code projects the states on free atoms' orbitals, made orthogonal by Löwdin's method, and our own script averages over energy, so counts and shares are approximate.", "A shell's centre is the mean energy of the middle 80% of its filled states, over all its element's atoms, and its marks are the means around their 10% and 90% points. Its count includes its share of the bonds, so a formally empty shell has one too.", "Energies are from the Fermi level, and states are counted down to −12 eV, or −17 for Y 4d, Ga 4s and Ga 4p. A shell may have gaps between its marks, so its centre is a mean and needn't be a level. Weight in a distant band can pull a mark far out, and the centre too.", "Densities of states are of both spins, and are converged to about 5%, except beside narrow peaks and in dips. Those at the Fermi level are averaged over about 0.1 eV, so beside a steep edge they take in its tail.", "The rest of the states lies in shells that aren't named, such as most elements' outer s, or in no orbital, as between the atoms. Most metals' empty p shells aren't projected on, so their neighbours' counts and shares take in part of that weight.", "The d shell of Y is wide enough to take in part of the neighbours' states, so its weight in the filled states and at the Fermi level can be too high."], "caution": "The crystal's structure or ground state is in some doubt; see the notes after the results.", "values": {"filled_shells": {"Y 4d": {"electrons_per_atom": 2.0, "centre_eV": -2.45, "lower_mark_eV": -5.8, "upper_mark_eV": -0.2}, "Pd 4d": {"electrons_per_atom": 9.2, "centre_eV": -3.61, "lower_mark_eV": -4.5, "upper_mark_eV": -2.5}, "Ga 4s": {"electrons_per_atom": 1.2, "centre_eV": -6.41, "lower_mark_eV": -8.3, "upper_mark_eV": -2.0}, "Ga 4p": {"electrons_per_atom": 2.3, "centre_eV": -2.45, "lower_mark_eV": -5.4, "upper_mark_eV": -0.3}}, "states_at_the_fermi_level_per_eV_per_atom": 0.71, "mean_states_per_eV_per_atom_in_ranges_from_the_fermi_level": {"−1.5 to 0 eV": 0.5, "−0.3 to 0 eV": 0.68, "0 to 0.3 eV": 0.62, "0 to 1.5 eV": 0.41}, "shares_at_the_fermi_level_percent": {"Y 4d": 45, "Ga 4p": 36, "Pd 4d": 9, "Ga 4s": 1, "the rest": 9}, "states_at_the_fermi_level_per_eV_per_atom_of_its_element": {"Y 4d": 0.95, "Pd 4d": 0.19, "Ga 4s": 0.028, "Ga 4p": 0.76}}, "structure": {"cell": {"a": 7.302, "c": 3.815}, "sites": [["Y", "3f", 0.41, 0, 0], ["Pd", "1a", 0, 0, 0], ["Pd", "2d", "1/3", "2/3", 0.5], ["Ga", "3g", 0.749, 0, 0.5]], "relaxed_in": "r²SCAN", "starting_structure": "a calculated one from the Alexandria database"}, "ground_state": {"method": "r²SCAN", "program": "our DFT code", "energy_above_hull_meV_per_atom": 29, "magnetic_order": "none"}, "notes_on_the_results": {"notes": ["Within 1.5 eV of the Fermi level the density of states, per eV and atom and averaged over about 0.1 eV, is highest (0.71) at −0.05 eV. It stays above half of that from −1.33 to +0.88 eV. Within 1.5 eV of the Fermi level it is lowest (0.24) at the lower end of that range.", "The remaining notes are on the crystal's structure and ground state.", "The crystal lies 29 meV per atom above another structure of this formula, one from the Materials Project in space group Pnma."]}, "run_times": {"this_property": ["Our DFT code, r²SCAN single point with density of states (9 atoms, 324 k-points, 2,057-point k-mesh for the density of states): 20 s on 16 vCPUs (Intel Xeon)."]}}